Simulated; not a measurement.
{"formula": "La2Ni16Ga", "space_group": "R3m", "property": "electric field gradients and quadrupole couplings", "method": {"name": "r²SCAN", "program": "our DFT code", "known_error": "In our tests on 74 crystals, none a known magnet or with a U, 83 quadrupole couplings lay typically 10% from the measured ones, but small ones can be far off, and in four salts with nearly degenerate d orbitals Fe's Mössbauer splittings were mostly 1.6 to 3 times too large."}, "notes": ["The gradients are for atoms at rest. Vzz is the tensor's principal value of largest size. A coupling is the size of eQVzz/h, for the isotope's tabulated quadrupole moment Q (Stone, IAEA, INDC(NDS)-0833, 2021). A site's number counts its element's sites in the structure's order.", "The gradients are those of the magnetic state, whose order, uneven filling of the orbitals or slight distortion can give a site a gradient or an asymmetry that the structure's symmetry forbids. Where it makes a site's atoms differ, the largest is given. An NQR line leaves out the hyperfine field of that order, which would split it.", "The remaining notes are on the crystal's structure and ground state.", "r²SCAN can give a metal moments that are too large, or that the real one lacks, and can choose the wrong order."], "caution": "Some of these results are doubtful; see the notes after them.", "values": {"sites": {"La1": {"Vzz_1e21_V_per_m2": 7.54, "asymmetry": 0.0, "isotope": "139La", "quadrupole_coupling_size_MHz": 37.6, "highest_NQR_line_MHz": 8.05}, "La2": {"Vzz_1e21_V_per_m2": 7.57, "asymmetry": 0.0, "isotope": "139La", "quadrupole_coupling_size_MHz": 37.7, "highest_NQR_line_MHz": 8.08}, "Ni1": {"Vzz_1e21_V_per_m2": 0.97, "asymmetry": 0.0, "isotope": "61Ni", "quadrupole_coupling_size_MHz": 3.8, "highest_NQR_line_MHz": 1.9}, "Ni2": {"Vzz_1e21_V_per_m2": -2.05, "asymmetry": 0.35, "isotope": "61Ni", "quadrupole_coupling_size_MHz": 8.02, "highest_NQR_line_MHz": 4.09}, "Ni3": {"Vzz_1e21_V_per_m2": 1.06, "asymmetry": 0.14, "isotope": "61Ni", "quadrupole_coupling_size_MHz": 4.13, "highest_NQR_line_MHz": 2.07}, "Ni4": {"Vzz_1e21_V_per_m2": -1.99, "asymmetry": 0.87, "isotope": "61Ni", "quadrupole_coupling_size_MHz": 7.8, "highest_NQR_line_MHz": 4.36}, "Ni5": {"Vzz_1e21_V_per_m2": 1.47, "asymmetry": 0.17, "isotope": "61Ni", "quadrupole_coupling_size_MHz": 5.76, "highest_NQR_line_MHz": 2.89}, "Ga": {"Vzz_1e21_V_per_m2": -0.17, "asymmetry": 0.0, "Vzz_axis": "along c (towards a neighbouring Ni)", "isotope": "69Ga", "quadrupole_coupling_size_MHz": 0.707, "highest_NQR_line_MHz": 0.354}}}, "structure": {"cell": {"a": 8.357, "c": 12.141}, "sites": [["La", "3a", 0, 0, 0], ["La", "3a", 0, 0, 0.3107], ["Ni", "3a", 0, 0, 0.5529], ["Ni", "9b", 0.1635, 0.8365, 0.8285], ["Ni", "9b", 0.1672, 0.8328, 0.485], ["Ni", "9b", 0.1694, 0.8306, 0.1412], ["Ni", "18c", -0.0002, 0.2893, 0.6506], ["Ga", "3a", 0, 0, 0.7444]], "relaxed_in": "r²SCAN", "starting_structure": "a calculated one from the Alexandria database"}, "ground_state": {"method": "r²SCAN", "program": "our DFT code", "energy_above_hull_meV_per_atom": 36, "magnetic_order": "ferromagnetic"}, "notes_on_the_results": {"notes": ["By Löwdin's projections, Ga's p orbital along the axis of Vzz holds 0.84 electrons, and the two across it 0.91 each on average. These counts move charge from anions to cations, so they compare only between sites with like neighbours, and to about 0.03 electron. In our tests an imbalance of under 0.2 electron followed the gradient poorly.", "The gradient at Ni1, Ni2, Ni3, Ni4 and Ni5 is less sure than the known error says. In our repeats of gradients over 0.3 × 10²¹ V/m² that passed our other checks, our DFT code's and VASP's sizes differed by over a quarter at 17 of 48 sites of Ni and 12 of 44 of Ir, against 4% of all others.", "At La1, La2, Ni1, Ni2, Ni3, Ni4 and Ni5, a coarser mesh of k-points may change the gradient by up to a quarter, or by 0.04 × 10²¹ V/m² where it is small.", "Where the asymmetry is near 1, Vzz's sign and axis say little."]}, "run_times": {"this_property": ["Our DFT code, r²SCAN single point with electric field gradients, 2 runs (19 atoms, spin-polarised): 2.2 min (400 k-points) and 2.8 min (864 k-points) on 16 vCPUs.", "Our DFT code, r²SCAN single point (19 atoms, 400 k-points, spin-polarised): 98 s on 16 vCPUs (AMD EPYC).", "Together these used 1.8 vCPU-hours."]}}